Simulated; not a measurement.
{"formula": "Ba2Pd2Zn15", "space_group": "R-3m", "property": "plasma frequency and Fermi velocity", "method": {"name": "r²SCAN", "program": "The DFT code and BoltzTraP2 26.3.1", "known_error": "In our tests on 28 metals, its plasma frequencies missed the measured ones by 13% in the median and were mostly too high, most of all in the magnets Fe and FeSn, at 1.7 and 2.6 times the measured."}, "notes": ["BoltzTraP2 interpolated the bands from 3984 irreducible k-points. The sums over the Fermi surface are at 300 K, without spin–orbit coupling. The plasma frequency is Drude's, unscreened. All electrons are taken to have one mean free path λ, which isn't calculated. Correlations that make electrons heavier are left out."], "structure": {"cell": {"a": 9.258, "c": 13.383}, "sites": [["Ba", "6c", 0, 0, 0.3454], ["Pd", "6c", 0, 0, 0.1071], ["Zn", "9d", 0.5, 0, 0.5], ["Zn", "18f", 0.2749, 0, 0], ["Zn", "18h", 0.1617, 0.8383, 0.1748]], "relaxed_in": "r²SCAN", "starting_structure": "a calculated one from the Alexandria database"}, "values": {"plasma_frequency_eV": 3.61, "rms_fermi_velocity_1e5_m_per_s": 5.35, "resistivity_times_mean_free_path_1e-16_ohm_m2": 21.9, "lowest_plasma_frequency_eV": 2.97, "highest_plasma_frequency_eV": 4.64, "resistivity_times_mean_free_path_along_best_axis_1e-16_ohm_m2": 14.4, "resistivity_times_mean_free_path_along_worst_axis_1e-16_ohm_m2": 29.6}, "ground_state": {"method": "r²SCAN", "program": "dft", "energy_above_hull_meV_per_atom": 71, "magnetic_order": "none"}, "notes_on_the_results": {"notes": ["The plasma frequency is 2.97 eV in the ab plane and 4.64 along c, with a root mean square of 3.61. On their own k-mesh, these sums have 0.30 states per eV and atom at the Fermi level.", "The resistivity times λ is 29.6 × 10⁻¹⁶ Ω m² in the ab plane and 14.4 along c, with a harmonic mean of 21.9."]}, "run_times": {"this_property": ["r²SCAN single point with band energies, 13 runs (19 atoms, 175 k-points): from 31 s (bands at 35 k-points) to 5.0 min (bands at 1,328 k-points) on 16 vCPUs (Intel Xeon), summing to 26 min.", "BoltzTraP2, band interpolation and Boltzmann transport, 5 runs (19 atoms, 7 bands): from 3 s (35 irreducible k-points) to 19 s (1,353 irreducible k-points) on 4 vCPUs (Intel Xeon), summing to 43 s.", "BoltzTraP2, band interpolation and Boltzmann transport (19 atoms, 7 bands, 3,984 irreducible k-points): 75 s on 32 vCPUs (AMD EPYC).", "Together these used 7.7 vCPU-hours."]}}